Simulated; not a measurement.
{"fragment": "TaCl5", "formula": "TaCl5", "covered_by": "Si*, 18 in the cell, or 11.8 a nm²", "face": "TaSi₂(10-12)", "about": "Part of a network of reactions for the thermal atomic layer deposition of TaSi2 on itself. The slab was cut from the crystal at rev-vdW-DF2's lattice (a = 4.800, c = 6.586 Å), and is 7.6 Å thick, with its lowest 52% of atoms held and Si outermost. In rev-vdW-DF2 it had the lowest surface energy of 24 endings of 6 low-index faces that aren't polar, each in its smallest cell, at chemical potentials midway between those of the film's equilibria with its two neighbouring solids. In rev-vdW-DF2's tests of this slab with Cl, CO and an adatom, a finer k-mesh than the energies' moved an energy of adsorption by up to 0.009 eV (0.6%), a wider cell (where the site was the same) by 0.01 eV (0.7%), and more held layers by 0.06 eV (3.8%), where the percentages are of those energies' mean size.", "method": "Plane-wave PAW DFT in our DFT code. rev-vdW-DF2 made the structures and vibrations, from starts that learned potentials proposed, and r²SCAN+rVV10, optB88-vdW and RPBE are single points on those structures. optB88-vdW is close kin to rev-vdW-DF2, so their agreement shows little. RPBE has no dispersion, so it binds large fragments too weakly, to the slab and to each other. A star marks what is adsorbed. Energies are electronic, with no zero-point energy unless they say so. PET-MAD ran with D3 dispersion. The slab is Ta27Si60, with its lowest 45 atoms held, in a cell of 1.53 nm² by 27.5 Å, with a dipole correction. Its k-mesh is 2×2 shifted for structures and 3×3 shifted for energies, which are extrapolated from a Gaussian smearing of 0.2 eV. Each energy had a search for lower electronic states. rev-vdW-DF2's also tested for a magnet, and the other methods have spin only where it found one. In a bond or a structure the slab's atoms are marked (s) and the layer's (l), and z is from the slab's highest atom under the layer alone. Atoms count as bonded within 1.22 times the sum of their covalent radii plus 0.1 Å, and hollows of different stacking aren't told apart. Wavenumbers are with the slab held still, so by the reduced mass the stretch of a bond to one of its atoms is too low, by up to about half where that atom is much the lighter. The layer is held still too, so the stretch of a heavy atom's bond to one of its light atoms can be several times too low. The layer serves as the surface. Its atoms stay near their places in the lowest arrangement found in which all touch the slab, and none of the slab's moves by over about 1.8 Å. Each energy is taken against that layer alone. Whatever the equation names is added to the whole layer. Whether such a layer would form, or last at a process's temperature, isn't tested here.", "the_layer_alone_in_rev-vdW-DF2": {"copies_by_their_bonds": {"Si to 1 Si and 1 Ta": 5, "Si to 3 Si and 1 Ta": 4, "Si to 2 Si and 2 Ta": 4, "Si to 1 Si": 2, "Si to 4 Si and 2 Ta": 1, "Si to 1 Si and 2 Ta": 1, "no bond to the slab": 1}, "contacts_of_bonding_length_between_copies": {"Si–Si": 20}, "it_rebuilds_the_face": "It moves atoms of the slab by up to about 1.6 Å."}, "known_errors": ["Against 9 binding energies of H, O and small molecules on Ru, Rh and Ir, derived from measurements, the mean absolute error was 0.33 eV (29% of the mean size) in rev-vdW-DF2, 0.49 (43%) in r²SCAN+rVV10, 0.33 (29%) in optB88-vdW and 0.29 (25%) in RPBE. In rev-vdW-DF2, all of them were too strong. RPBE's error is mostly that of NH₃ and two alkanes, which it binds too weakly or not at all. In rev-vdW-DF2, 7 differences between them of over 0.2 eV (0.61 on average) were 25% off, and 100% had the right sign. So rev-vdW-DF2 missed our pass mark (0.2 eV and 25%, with differences under 50% off and 85% right in sign). Trends between faces are barely tested. No measured case had a halogen, a precursor or a large ligand, or was on Mo or a compound.", "In all 26 whole reactions that were checked against tabulated enthalpies (of metal halides, carbonyls and RuO₄), all four methods put the way from the gaseous precursor to the film too far uphill, by a mean 1.6 to 1.9 eV a molecule (47% to 57% of the mean size). Their spread doesn't show this error, and how it's shared among the steps is unknown.", "That check is of clean faces. Among spectators only two values were checked, water's binding among O on Ru and CO's barrier to burning among O on Rh (with 0.44 of a layer, against the measured 0.5), and the mean absolute error was 0.18 eV (20% of the mean size) in rev-vdW-DF2, 0.33 (37%) in r²SCAN+rVV10, 0.18 (21%) in optB88-vdW and 0.27 (30%) in RPBE. These are too few for a pass.", "A lower arrangement may exist. A fragment that is no step's reactant has seldom had such a start.", "Of 161 random states and tops on covered faces, a search twice as long from another seed found one lower by over 0.1 eV for 29 (18%), by 1.12 eV at most, and only a higher one for 25. It found one for 1 of the 2 that had none.", "In 14 random cases with no spin in the narrower cells, VASP's r²SCAN+rVV10 gave the saddles' heights over their two ends within 0.008 eV of this program's on average (1.0% of their mean size), and 0.04 eV at worst."], "search": "The learned potential PET-MAD relaxed 112 starts, and then 96 changes to the lowest. The starts brought the free molecule down onto the layer, and as that could bond its centre to the surface, 72 more were docked. Another learned potential relaxed the lowest again, with more starts. DFT relaxed 5 of the proposed structures.", "reaction": "TaCl5(g) → TaCl5*", "its_energy_eV": {"covered": {"rev-vdW-DF2": -1.25, "r²SCAN+rVV10": -1.38, "optB88-vdW": -1.35, "RPBE": -0.01, "range": "1.37 eV, 137% of their mean size (0.13 eV without RPBE)", "signs": "too near zero to tell"}, "clean": {"rev-vdW-DF2": -1.81, "r²SCAN+rVV10": -1.86, "optB88-vdW": -1.66, "RPBE": -0.06}}, "rise_from_the_clean_face_eV": {"rev-vdW-DF2": 0.56, "r²SCAN+rVV10": 0.48, "optB88-vdW": 0.31, "RPBE": 0.05, "range": "0.51 eV, 146% of their mean size (0.25 eV without RPBE)", "signs": "agree"}, "in_rev-vdW-DF2": {"bonded": "Ta to 1 Si; Cl to 1 Si", "bonded_on_the_clean_face": "Ta to 5 Si and 2 Ta; Cl to 1 Si (×2); Cl to 1 Ta (×2)", "bonds_to_the_slab_Å": {"Ta1–Si(l)": [2.73], "Cl3–Si(l)": [2.17]}, "own_bonds_Å": {"Ta1–Cl2": 2.31, "Ta1–Cl3": 2.86, "Ta1–Cl4": 2.26, "Ta1–Cl5": 2.32, "Ta1–Cl6": 2.33}, "bader_charge_e": -0.55, "bader_charges_e": {"Ta1": 2.19, "Cl2": -0.52, "Cl3": -0.7, "Cl4": -0.47, "Cl5": -0.5, "Cl6": -0.54}, "work_function_eV": {"the_layer_alone": 4.92, "with_it": 5.01}, "structure_Å": "Ta1 0.00 0.00 3.52; Cl2 -2.20 0.68 3.34; Cl3 0.50 2.81 3.46; Cl4 -0.30 -2.24 3.69; Cl5 0.28 0.52 5.76; Cl6 2.26 -0.01 2.97; Si(l) -0.23 -0.04 0.80; Si(l) 0.75 3.57 1.44"}, "doubts": ["Some of these results are doubtful; see the notes after them."], "notes_on_the_results": {"doubts": ["In TaCl5* one Ta–Cl bond is 2.86 Å, against another's 2.26, so that ligand has nearly left."]}, "run_times": ["a search for a fragment's layers with the learned potential PET-MAD (120 atoms): 3,167 s on 16 vCPUs (AMD EPYC).", "anneals by molecular dynamics, and relaxations with a learned potential, and not DFT (105 atoms): 94 s on one shared H100.", "relaxations with a learned potential, and not DFT, 2 runs (105 to 111 atoms): 2 to 13 s each on one shared H100.", "rev-vdW-DF2 relaxation of a slab in our DFT code, 10 runs (105 to 111 atoms): 73 to 469 s each on 16 vCPUs (AMD EPYC, Intel Xeon).", "rev-vdW-DF2 single point on a slab in our DFT code, with a search for lower electronic states, 4 runs (105 to 111 atoms): 32 to 1,490 s each on 16 vCPUs (AMD EPYC, Intel Xeon).", "a search for a fragment's poses with the learned potential PET-MAD (111 atoms): 1,126 s on 16 vCPUs (AMD EPYC).", "r²SCAN+rVV10 single point on a slab in our DFT code, with a search for lower electronic states, 2 runs (105 to 111 atoms): 217 to 628 s each on 16 vCPUs (AMD EPYC, Intel Xeon).", "optB88-vdW single point on a slab in our DFT code, with a search for lower electronic states, 2 runs (105 to 111 atoms): 74 to 75 s each on 16 vCPUs (AMD EPYC).", "RPBE single point on a slab in our DFT code, with a search for lower electronic states, 2 runs (105 to 111 atoms): 79 to 101 s each on 16 vCPUs (AMD EPYC, Intel Xeon).", "a run of our DFT code that needed more memory (111 atoms): 665 s on 16 vCPUs (Intel Xeon).", "rev-vdW-DF2 single point on a slab in our DFT code, with a search for lower electronic states (111 atoms): 340 s on 32 vCPUs (AMD EPYC).", "rev-vdW-DF2 force constants of an adsorbate by finite differences in our DFT code (111 atoms): 1,280 s on 16 vCPUs (Intel Xeon)."]}